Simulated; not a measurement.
{"formula": "KLaFe(CN)6", "space_group": "P-31c", "property": "infrared spectrum", "method": {"name": "r²SCAN, from the harmonic vibrations at Γ and the Born charges", "program": "dft", "known_error": "In our tests of r²SCAN on 200 measured infrared and Raman lines of 41 crystals, half of the frequencies were within 1.6% and nine in ten within 7%, soft ones worst, but no intensity was compared with a measurement."}, "notes": ["By symmetry, the optical modes are 6A1g + 14Eg, seen in Raman spectra alone; 8A2u + 15Eu, seen in infrared spectra alone; and 7A1u + 8A2g, seen in neither.", "Only a few kinds of bond are examined in naming a mode's motion, so it may also stretch others.", "The lines are at their harmonic, transverse frequencies. Stability away from Γ wasn't calculated. Intensities are areas, averaged over directions and for a mole of the formula as it's written. A relative one has the largest as 100, and is null where symmetry forbids the line. Brackets give the direction of the field that is absorbed. Only the main shares of the kinetic energy are given.", "The remaining notes are on the crystal's structure and ground state.", "The gap in r²SCAN is typically 20 to 30% too narrow, by our tests."], "structure": {"cell": {"a": 7.164, "c": 12.322}, "sites": [["K", "2c", "1/3", "2/3", 0.25], ["La", "2d", "2/3", "1/3", 0.25], ["Fe", "2b", 0, 0, 0], ["C", "12i", 0.0225, 0.2246, 0.5871], ["N", "12i", 0.038, 0.3666, 0.6411]], "relaxed_in": "r²SCAN", "starting_structure": "a measured one from the Crystallography Open Database"}, "values": {"infrared_active_lines": 23, "strongest_line_cm-1": 2065, "its_intensity_km_per_mol": 5267, "total_intensity_km_per_mol": 10840, "highest_polar_longitudinal_frequency_cm-1": 2110, "lines": [{"frequency_cm-1": 26, "symmetry": "A2g", "relative_intensity": null, "raman_active": false, "kinetic_energy": "La 45%, K 34%, N 16%"}, {"frequency_cm-1": 56, "symmetry": "A2u (∥ c)", "relative_intensity": 0, "raman_active": false, "kinetic_energy": "K 55%, La 30%"}, {"frequency_cm-1": 58, "symmetry": "Eg", "relative_intensity": null, "raman_active": true, "kinetic_energy": "La 50%, N 32%"}, {"frequency_cm-1": 73, "symmetry": "Eu (⊥ c)", "relative_intensity": 0, "raman_active": false, "kinetic_energy": "N 50%, C 28%, Fe 21%", "motion": "shifts CN groups"}, {"frequency_cm-1": 82, "symmetry": "A2g", "relative_intensity": null, "raman_active": false, "kinetic_energy": "K 43%, N 32%, La 22%"}, {"frequency_cm-1": 83, "symmetry": "Eg", "relative_intensity": null, "raman_active": true, "kinetic_energy": "N 63%, C 20%", "motion": "shifts CN groups"}, {"frequency_cm-1": 111, "symmetry": "Eu (⊥ c)", "relative_intensity": 3, "raman_active": false, "kinetic_energy": "La 38%, N 27%, Fe 19%"}, {"frequency_cm-1": 113, "symmetry": "A1u", "relative_intensity": null, "raman_active": false, "kinetic_energy": "Fe 38%, C 34%, N 28%", "motion": "shifts CN groups"}, {"frequency_cm-1": 116, "symmetry": "Eg", "relative_intensity": null, "raman_active": true, "kinetic_energy": "N 60%, C 21%", "motion": "shifts CN groups"}, {"frequency_cm-1": 121, "symmetry": "Eu (⊥ c)", "relative_intensity": 0, "raman_active": false, "kinetic_energy": "K 47%, N 29%"}, {"frequency_cm-1": 122, "symmetry": "A2u (∥ c)", "relative_intensity": 2, "raman_active": false, "kinetic_energy": "K 30%, Fe 24%, N 19%"}, {"frequency_cm-1": 134, "symmetry": "Eu (⊥ c)", "relative_intensity": 0, "raman_active": false, "kinetic_energy": "N 73%", "motion": "shifts CN groups"}, {"frequency_cm-1": 136, "symmetry": "Eg", "relative_intensity": null, "raman_active": true, "kinetic_energy": "K 70%, La 17%"}, {"frequency_cm-1": 137, "symmetry": "A2u (∥ c)", "relative_intensity": 2, "raman_active": false, "kinetic_energy": "N 79%", "motion": "shifts CN groups"}, {"frequency_cm-1": 152, "symmetry": "Eu (⊥ c)", "relative_intensity": 0, "raman_active": false, "kinetic_energy": "N 45%, K 30%"}, {"frequency_cm-1": 155, "symmetry": "A1u", "relative_intensity": null, "raman_active": false, "kinetic_energy": "N 89%", "motion": "shifts CN groups"}, {"frequency_cm-1": 157, "symmetry": "A2g", "relative_intensity": null, "raman_active": false, "kinetic_energy": "N 61%, K 22%, C 16%", "motion": "shifts CN groups"}, {"frequency_cm-1": 163, "symmetry": "A1g", "relative_intensity": null, "raman_active": true, "kinetic_energy": "N 88%", "motion": "shifts CN groups"}, {"frequency_cm-1": 215, "symmetry": "A2g", "relative_intensity": null, "raman_active": false, "kinetic_energy": "N 43%, La 30%, C 26%", "motion": "shifts CN groups"}, {"frequency_cm-1": 218, "symmetry": "Eg", "relative_intensity": null, "raman_active": true, "kinetic_energy": "N 76%, C 19%", "motion": "shifts CN groups"}, {"frequency_cm-1": 221, "symmetry": "A1g", "relative_intensity": null, "raman_active": true, "kinetic_energy": "N 51%, C 49%", "motion": "shifts CN groups"}, {"frequency_cm-1": 225, "symmetry": "A2u (∥ c)", "relative_intensity": 4, "raman_active": false, "kinetic_energy": "N 59%, C 17%", "motion": "shifts CN groups"}, {"frequency_cm-1": 229, "symmetry": "Eg", "relative_intensity": null, "raman_active": true, "kinetic_energy": "N 71%, C 15%", "motion": "shifts CN groups"}, {"frequency_cm-1": 241, "symmetry": "Eu (⊥ c)", "relative_intensity": 10, "raman_active": false, "kinetic_energy": "N 64%", "motion": "shifts CN groups"}, {"frequency_cm-1": 248, "symmetry": "Eu (⊥ c)", "relative_intensity": 0, "raman_active": false, "kinetic_energy": "N 75%", "motion": "shifts CN groups"}, {"frequency_cm-1": 283, "symmetry": "A1u", "relative_intensity": null, "raman_active": false, "kinetic_energy": "N 64%, C 25%", "motion": "shifts CN groups"}, {"frequency_cm-1": 369, "symmetry": "Eg", "relative_intensity": null, "raman_active": true, "kinetic_energy": "C 71%, N 29%", "motion": "turns CN groups"}, {"frequency_cm-1": 370, "symmetry": "Eg", "relative_intensity": null, "raman_active": true, "kinetic_energy": "C 69%, N 31%", "motion": "turns CN groups"}, {"frequency_cm-1": 382, "symmetry": "A2g", "relative_intensity": null, "raman_active": false, "kinetic_energy": "C 64%, N 36%", "motion": "turns CN groups"}, {"frequency_cm-1": 391, "symmetry": "A1g", "relative_intensity": null, "raman_active": true, "kinetic_energy": "C 55%, N 45%", "motion": "turns CN groups"}, {"frequency_cm-1": 469, "symmetry": "A2u (∥ c)", "relative_intensity": 2, "raman_active": false, "kinetic_energy": "C 51%, N 37%", "motion": "shifts CN groups"}, {"frequency_cm-1": 471, "symmetry": "Eu (⊥ c)", "relative_intensity": 3, "raman_active": false, "kinetic_energy": "C 51%, N 37%", "motion": "shifts CN groups"}, {"frequency_cm-1": 472, "symmetry": "Eg", "relative_intensity": null, "raman_active": true, "kinetic_energy": "N 55%, C 43%", "motion": "shifts CN groups"}, {"frequency_cm-1": 472, "symmetry": "Eu (⊥ c)", "relative_intensity": 0, "raman_active": false, "kinetic_energy": "C 51%, N 37%", "motion": "shifts CN groups"}, {"frequency_cm-1": 474, "symmetry": "Eg", "relative_intensity": null, "raman_active": true, "kinetic_energy": "N 55%, C 45%", "motion": "shifts CN groups"}, {"frequency_cm-1": 476, "symmetry": "A1u", "relative_intensity": null, "raman_active": false, "kinetic_energy": "C 55%, N 36%", "motion": "shifts CN groups"}, {"frequency_cm-1": 476, "symmetry": "A2g", "relative_intensity": null, "raman_active": false, "kinetic_energy": "N 56%, C 41%", "motion": "shifts CN groups"}, {"frequency_cm-1": 492, "symmetry": "A1g", "relative_intensity": null, "raman_active": true, "kinetic_energy": "N 62%, C 38%", "motion": "shifts CN groups"}, {"frequency_cm-1": 507, "symmetry": "Eu (⊥ c)", "relative_intensity": 0, "raman_active": false, "kinetic_energy": "C 83%, N 16%", "motion": "turns CN groups"}, {"frequency_cm-1": 508, "symmetry": "Eu (⊥ c)", "relative_intensity": 0, "raman_active": false, "kinetic_energy": "C 83%, N 16%", "motion": "turns CN groups"}, {"frequency_cm-1": 520, "symmetry": "A2u (∥ c)", "relative_intensity": 0, "raman_active": false, "kinetic_energy": "C 81%, N 19%", "motion": "turns CN groups"}, {"frequency_cm-1": 529, "symmetry": "A1u", "relative_intensity": null, "raman_active": false, "kinetic_energy": "C 70%, N 29%", "motion": "turns CN groups"}, {"frequency_cm-1": 538, "symmetry": "A2g", "relative_intensity": null, "raman_active": false, "kinetic_energy": "C 88%", "motion": "turns CN groups"}, {"frequency_cm-1": 538, "symmetry": "A1g", "relative_intensity": null, "raman_active": true, "kinetic_energy": "C 89%", "motion": "turns CN groups"}, {"frequency_cm-1": 546, "symmetry": "Eg", "relative_intensity": null, "raman_active": true, "kinetic_energy": "C 86%", "motion": "turns CN groups"}, {"frequency_cm-1": 548, "symmetry": "Eg", "relative_intensity": null, "raman_active": true, "kinetic_energy": "C 85%, N 15%", "motion": "turns CN groups"}, {"frequency_cm-1": 631, "symmetry": "A2u (∥ c)", "relative_intensity": 4, "raman_active": false, "kinetic_energy": "C 54%, Fe 39%"}, {"frequency_cm-1": 637, "symmetry": "Eu (⊥ c)", "relative_intensity": 2, "raman_active": false, "kinetic_energy": "C 54%, Fe 36%"}, {"frequency_cm-1": 638, "symmetry": "Eu (⊥ c)", "relative_intensity": 6, "raman_active": false, "kinetic_energy": "C 54%, Fe 36%"}, {"frequency_cm-1": 642, "symmetry": "A1u", "relative_intensity": null, "raman_active": false, "kinetic_energy": "C 53%, Fe 39%"}, {"frequency_cm-1": 2062, "symmetry": "Eu (⊥ c)", "relative_intensity": 5, "raman_active": false, "kinetic_energy": "C 55%, N 45%", "motion": "stretches C–N"}, {"frequency_cm-1": 2063, "symmetry": "A2u (∥ c)", "relative_intensity": 61, "raman_active": false, "kinetic_energy": "C 55%, N 45%", "motion": "stretches C–N"}, {"frequency_cm-1": 2065, "symmetry": "Eu (⊥ c)", "relative_intensity": 100, "raman_active": false, "kinetic_energy": "C 55%, N 45%", "motion": "stretches C–N"}, {"frequency_cm-1": 2082, "symmetry": "Eg", "relative_intensity": null, "raman_active": true, "kinetic_energy": "C 56%, N 44%", "motion": "stretches C–N"}, {"frequency_cm-1": 2084, "symmetry": "Eg", "relative_intensity": null, "raman_active": true, "kinetic_energy": "C 57%, N 43%", "motion": "stretches C–N"}, {"frequency_cm-1": 2112, "symmetry": "A1u", "relative_intensity": null, "raman_active": false, "kinetic_energy": "C 55%, N 45%", "motion": "stretches C–N"}, {"frequency_cm-1": 2161, "symmetry": "A2g", "relative_intensity": null, "raman_active": false, "kinetic_energy": "C 57%, N 43%", "motion": "stretches C–N"}, {"frequency_cm-1": 2162, "symmetry": "A1g", "relative_intensity": null, "raman_active": true, "kinetic_energy": "C 56%, N 44%", "motion": "stretches C–N"}]}, "ground_state": {"method": "r²SCAN", "program": "dft", "energy_above_hull_meV_per_atom": 131, "magnetic_order": "none"}, "notes_on_the_results": {"notes": ["The Born charges, as means over directions and each element's atoms, are 1.23 for K, 4.56 for La, −2.94 for Fe, 1.21 for C and −1.68 for N. A line's dipole needn't follow from the mean Born charges, since their principal values run from 0.36 to 2.85 for C and from −3.53 to −0.61 for N."]}, "run_times": {"this_property": ["r²SCAN DFPT Γ-point phonons, permittivity and Born charges with their ground state (30 atoms, 32 k-points, further k-points of its own for the field's response): 1.7 min on 16 vCPUs (AMD EPYC)."]}}